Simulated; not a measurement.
{"material": "amorphous SiO₂", "defect": "electrons trapped by the film itself, singly and as a closed-shell pair", "method": "These results are calculated by density functional theory, in the hybrid HSE06 unless a key names another functional. The film is modelled by 6 periodic cells, with no surface, which were chosen from 12 for a low energy, a wide gap and few dangling bonds. First the learned potential PET-MAD-S 1.6 quenched them from the melt at about 80 K/ps, with springs to keep hot anions from pairing. r²SCAN then aged each by keeping whichever of over 100 local disturbances lowered it, and r²SCAN+rVV10 relaxed it to zero stress. Plain r²SCAN then relaxed its atoms once more. Each site is one cell, with the deepest trap that was found in it at each charge. A pair can lie elsewhere than a single carrier, or switch several bonds, so U needn't be one trap's. Our plane-wave PAW DFT code relaxed each charge at fixed volume and spin, first in r²SCAN (500 eV) from distorted starts and from the neighbouring charges' structures, and then in HSE06 (450 eV) from the best of those, at the k-point (¼, ¼, ¼), with Γ too for the band edges. Spin–orbit coupling and zero-point motion are left out. Charged cells have Kumagai and Oba's correction, and vertical levels that of Gake et al., both in our own code, with the film's dielectric constants from perturbation theory in r²SCAN, at Γ in one to three of its cells.", "known_error": "In our tests, mostly on vacancies, H and main-group guests in oxides and nitrides, a site's thermodynamic level in HSE06 moved by 0.05 eV in VASP at the same structures (root mean square), by 0.2 in a cell four times as large, and by 0.2 with 60% more starts, which moved a mean of six sites by 0.1. Most hardly moved, and a few by 1 eV or more. Those starts moved HSE06's vertical levels by 0.4 eV, and formation energies in both HSE06 and r²SCAN by 0.2, apart from two sites in Si₃N₄. Where we compared them, HSE06's gaps of such cells lay from about 1.5 eV under measured ones (SiO₂ and AlN) to about 1 over (Nb₂O₅), so whether a level near an edge is in a real film's gap isn't settled.", "check_against_measurements": "In HSE06, eleven vertical levels in amorphous oxides were 0.9 eV from measured absorption, photoemission and detrapping energies (root mean square), which misses our bar of 0.6, though an absorption also has the attraction that these leave out. The error in a change was 1.2 eV, against 2.1 for predicting none. HSE06's thermodynamic levels in two silicate glasses failed against redox potentials in melts: under 80% of pairs were in order, and changes were worse than predicting none. A melt compensates each charge and these cells don't, and the errors follow the defect's charge, by about 1 eV for each unit.", "warnings": ["Some of these results are doubtful; see the notes after them."], "definitions": "A level is the Fermi level at which two relaxed charges are equal in energy, whatever barrier lies between them. A vertical level keeps the atoms of its first charge, and has no attraction between electron and hole. Each method's edges are its own highest filled and lowest empty levels of the same cell with nothing added. They can be tail states, and they and the film's own traps can lie on the miscoordinated atoms that a fast quench leaves. U is the level at which a charge gains an electron less that at which it loses one. A carrier counts as spread if under about half of it lies in a sphere of 15 atoms' volume. So small a cell can't hold a shallow, hydrogen-like state. A state with no unpaired electron is spin-restricted. Each method has its own state of each charge, which is the lowest that it found, except that one with a spread carrier has to be 0.7 eV lower to count. Charges that weren't tried can be lower, as the film itself can trap further carriers. A bond is any contact within 0.45 Å of the covalent radii's sum that no third atom bridges at over 80°.", "charges_tried": ["0", "−1", "−2"], "sites": 6, "levels": [{"charges": "0/−1", "above_valence_edge_in_hse06_ev": {"mean": 7.68, "standard_deviation": 0.2, "sites": 6}, "below_conduction_edge_in_hse06_ev": {"mean": -0.19, "standard_deviation": 0.2, "sites": 6}, "above_valence_edge_by_site_in_hse06_ev": [7.69, 7.8, 7.96, 7.74, 7.46, 7.43], "above_valence_edge_in_r2scan_ev": {"mean": 6.68, "standard_deviation": 0.2, "sites": 6}, "notes_on_hse06": ["At 5 of the 6 sites it lies above the conduction edge, so charge −1 is at best metastable."]}, {"charges": "−1/−2", "above_valence_edge_in_hse06_ev": {"mean": 6.7, "standard_deviation": 0.29, "sites": 6}, "below_conduction_edge_in_hse06_ev": {"mean": 0.8, "standard_deviation": 0.26, "sites": 6}, "above_valence_edge_by_site_in_hse06_ev": [7.02, 6.96, 6.73, 6.26, 6.44, 6.76], "above_valence_edge_in_r2scan_ev": {"mean": 5.88, "standard_deviation": 0.28, "sites": 6}}, {"charges": "0/−2", "above_valence_edge_in_hse06_ev": {"mean": 7.19, "standard_deviation": 0.19, "sites": 6}, "below_conduction_edge_in_hse06_ev": {"mean": 0.3, "standard_deviation": 0.17, "sites": 6}, "above_valence_edge_by_site_in_hse06_ev": [7.36, 7.38, 7.34, 7.0, 6.95, 7.1], "above_valence_edge_in_r2scan_ev": {"mean": 6.28, "standard_deviation": 0.19, "sites": 6}}], "vertical_levels": [{"from_charge": "−1", "to_charge": "0", "above_valence_edge_in_hse06_ev": {"mean": 4.48, "standard_deviation": 0.79, "sites": 6}, "below_conduction_edge_in_hse06_ev": {"mean": 3.01, "standard_deviation": 0.82, "sites": 6}, "above_valence_edge_by_site_in_hse06_ev": [2.91, 4.89, 5.05, 4.71, 4.62, 4.7]}, {"from_charge": "−1", "to_charge": "−2", "above_valence_edge_in_hse06_ev": {"mean": 8.76, "standard_deviation": 0.49, "sites": 2}, "below_conduction_edge_in_hse06_ev": {"mean": -1.26, "standard_deviation": 0.57, "sites": 2}, "above_valence_edge_by_site_in_hse06_ev": [8.42, null, null, null, 9.1, null], "notes_on_hse06": ["At 2 of the 6 sites it lies within the conduction band.", "At 4 of the 6 sites there is no value, as a carrier lay away from the defect, the orbital nearest the gap wasn't the defect's, the changed state wasn't found on it, or a calculation failed. The mean leaves such sites out."]}, {"from_charge": "−2", "to_charge": "−1", "above_valence_edge_in_hse06_ev": {"mean": 4.58, "standard_deviation": 0.75, "sites": 6}, "below_conduction_edge_in_hse06_ev": {"mean": 2.92, "standard_deviation": 0.72, "sites": 6}, "above_valence_edge_by_site_in_hse06_ev": [5.52, 4.91, 3.73, 4.65, 3.63, 5.03]}], "u_by_charge_in_hse06_ev": {"−1": {"mean": -0.98, "standard_deviation": 0.32, "sites": 6}}, "states_in_hse06": [{"charge": "0", "sites_where_it_is_the_lowest_of_the_charges_tried_somewhere_in_the_gap": 6, "sites_by_unpaired_electrons": {"0": 6}}, {"charge": "−1", "sites_by_where_its_carriers_lie": {"bound": 6}, "sites_where_it_is_the_lowest_of_the_charges_tried_somewhere_in_the_gap": 0, "sites_by_unpaired_electrons": {"1": 6}, "sites_by_element_with_most_spin": {"Si": 6}}, {"charge": "−2", "sites_by_where_its_carriers_lie": {"bound": 6}, "sites_where_it_is_the_lowest_of_the_charges_tried_somewhere_in_the_gap": 6, "sites_by_unpaired_electrons": {"0": 6}}], "film": {"cells": 6, "atoms_in_a_cell": {"O": 72, "Si": 36}, "atoms_of_all_its_cells_by_number_of_bonds_in_r2scan": {"O": {"2": 432}, "Si": {"4": 216}}, "density_in_r2scan_rvv10_g_per_cm3": 2.26, "static_dielectric_constant_in_r2scan": 3.8, "electronic_dielectric_constant_in_r2scan": 2.14, "gap_in_hse06_ev": 7.49, "gap_in_r2scan_ev": 6.37}, "notes_on_the_results": {"warnings": ["HSE06 often shares a hole between two O in silica, as at five of our six sites of Al there, where spin resonance finds it on one."]}, "run_times": ["a batch of r²SCAN relaxations in our DFT code, 64 runs (108 atoms): 13 to 1,029 s each on 16 vCPUs (AMD EPYC, Intel Xeon).", "a batch of r²SCAN single points in our DFT code, 6 runs (108 atoms): 9 to 12 s each on 16 vCPUs (AMD EPYC).", "a batch of HSE06 relaxations in our DFT code, 24 runs (108 atoms): 66 to 2,059 s each on 16 vCPUs (AMD EPYC).", "a batch of HSE06 single points in our DFT code, 12 runs (108 atoms): 28 to 425 s each on 16 vCPUs (AMD EPYC)."]}